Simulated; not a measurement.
{"series": "Scattering at the faces of Ru (hcp), with about 8 F atoms on each nm², laid at random and annealed", "what_changes": "the face", "about": "These values are gathered from the members' own records, and the series may have further members that aren't given here. A pair of members is compared in the methods that have both. The methods disagree on it if two put it in opposite orders, each by more than any stated margin, and it's otherwise too close to tell if one is within that margin. Signs are counted likewise. A percentage is null where the mean size is within the margin. Agreement between methods doesn't show that they're right.", "quantities": [{"quantity": "drift_lost", "methods_and_checks": ["Plane-wave PAW DFT in the DFT code gave the probabilities with which the face reflects each Bloch state at the Fermi level of a half-infinite crystal into each other one. Boltzmann's equation then gave what that costs a current along the face, with the crystal's own band velocities and one mean free path for all states. Nothing is fitted. Structures were relaxed in r²SCAN (with rVV10 under a sheet), in cells about 1 nm wide, but for steps and ordered layers. A learned potential first relaxed any defects and roughness, and annealed or melted any cover that was laid at random, which may have ordered. All methods share those structures. Faces and their endings were chosen by their geometry, and not by their energies. drift_lost is 0 for a face that keeps every electron's velocity along it, and 1 for a diffuse one, and it passes 1 where electrons are turned back. One minus it is the specularity that gives a thick film the same resistivity under Fuchs' boundary condition on this crystal's own Fermi surface. That isn't the one that the free-electron formula would fit, nor the share that keeps its wavevector. The added resistivity times the thickness is for one such face on a film that is much thicker than the mean free path, and doesn't depend on that path. Both are means over the current's directions in the face, unless one is named. A point defect's cross-section is the rise in drift_lost over the flat bare face's, times the area for each defect. The atoms are frozen. Left out are roughness on scales beyond the cell, any conduction by surface states or by a covering layer itself, collisions while an electron lingers at the face, and a thin film's own quantised bands. This method missed its lab check. The main method differed from 14 measured rises in resistivity of thin single-crystal films, of 6 elemental metals, by a factor of 1.8 on average (all too low), with a guessed roughness or cover and the other face diffuse. In the one magnet it was over fourfold too low. It differed from 12 measured effects of covering or roughening a face by a factor of 2.0 on average, and on differences between one metal's covers did hardly better than predicting none. Nearly all of those measurements are from one laboratory. No compound has a firm check. Earlier calculations of scattering at faces missed too. For adsorbates in eight small cells, a cutoff of 570 eV, a thicker slab and a denser self-consistent mesh each moved drift_lost by at most 1.5%, four times the summed k-points by at most 3% (but one bare face's by 7%), and a deeper and finer relaxation by at most 6%. Cells 1.5 times as wide moved it by at most 3% for four rough faces and by +13% for an oxidised one, and raised four lone adsorbates' cross-sections by 0 to 23%. A smearing of 0.2 eV can itself change a face's reflections. Quantum wave packets, in tight-binding models fitted to DFT, were run on wide unrelaxed films 4 to 10 nm thick, with a lifetime of 15 fs. Their rise over the bulk's resistivity was the following multiple of this model's for the same finite film: 1.07 to 1.4 for rough Cu(111) and Cu(100), 1.4 to 1.6 for rough Rh(111), 1.6 to 2.4 for rough Mo(100), 0.8 to 0.9 for flat Cu(111), 1.2 to 1.3 for flat Rh(111), and 1.6 to 1.9 for flat Mo(100). On flat Cu(100) they gave a rise of 2 to 4%, where this model gives under 0.5%."], "members": [{"member": "Ru(0001)", "r²SCAN": 0.492, "PBEsol": 0.495, "LAK": 0.495}, {"member": "Ru(10-10), ending in Ru that lies 0.78 Å above the next layer", "r²SCAN": 0.809, "PBEsol": 0.805, "LAK": 0.81}, {"member": "Ru(11-20)", "r²SCAN": 0.773, "PBEsol": 0.771, "LAK": 0.768}], "agreement": {"margin": 0.02, "all methods": {"on_each_member's_sign": {"agree": 3, "disagree": 0}, "on_each_pair's_order": {"agree": 3, "disagree": 0}}, "PBEsol against r²SCAN": {"on_each_member's_sign": {"agree": 3, "disagree": 0}, "on_each_pair's_order": {"agree": 3, "disagree": 0}, "mean_difference": -0.001, "mean_absolute_difference_as_percent_of_the_mean_size": 0.4, "mean_absolute_difference_in_changes_between_members_as_percent_of_their_mean_size": 2.2}, "LAK against r²SCAN": {"on_each_member's_sign": {"agree": 3, "disagree": 0}, "on_each_pair's_order": {"agree": 3, "disagree": 0}, "mean_difference": -0.000333, "mean_absolute_difference_as_percent_of_the_mean_size": 0.4, "mean_absolute_difference_in_changes_between_members_as_percent_of_their_mean_size": 2.5}}}, {"quantity": "one face's added resistivity times the film's thickness, in µΩ cm nm", "methods_and_checks": ["Plane-wave PAW DFT in the DFT code gave the probabilities with which the face reflects each Bloch state at the Fermi level of a half-infinite crystal into each other one. Boltzmann's equation then gave what that costs a current along the face, with the crystal's own band velocities and one mean free path for all states. Nothing is fitted. Structures were relaxed in r²SCAN (with rVV10 under a sheet), in cells about 1 nm wide, but for steps and ordered layers. A learned potential first relaxed any defects and roughness, and annealed or melted any cover that was laid at random, which may have ordered. All methods share those structures. Faces and their endings were chosen by their geometry, and not by their energies. drift_lost is 0 for a face that keeps every electron's velocity along it, and 1 for a diffuse one, and it passes 1 where electrons are turned back. One minus it is the specularity that gives a thick film the same resistivity under Fuchs' boundary condition on this crystal's own Fermi surface. That isn't the one that the free-electron formula would fit, nor the share that keeps its wavevector. The added resistivity times the thickness is for one such face on a film that is much thicker than the mean free path, and doesn't depend on that path. Both are means over the current's directions in the face, unless one is named. A point defect's cross-section is the rise in drift_lost over the flat bare face's, times the area for each defect. The atoms are frozen. Left out are roughness on scales beyond the cell, any conduction by surface states or by a covering layer itself, collisions while an electron lingers at the face, and a thin film's own quantised bands. This method missed its lab check. The main method differed from 14 measured rises in resistivity of thin single-crystal films, of 6 elemental metals, by a factor of 1.8 on average (all too low), with a guessed roughness or cover and the other face diffuse. In the one magnet it was over fourfold too low. It differed from 12 measured effects of covering or roughening a face by a factor of 2.0 on average, and on differences between one metal's covers did hardly better than predicting none. Nearly all of those measurements are from one laboratory. No compound has a firm check. Earlier calculations of scattering at faces missed too. For adsorbates in eight small cells, a cutoff of 570 eV, a thicker slab and a denser self-consistent mesh each moved drift_lost by at most 1.5%, four times the summed k-points by at most 3% (but one bare face's by 7%), and a deeper and finer relaxation by at most 6%. Cells 1.5 times as wide moved it by at most 3% for four rough faces and by +13% for an oxidised one, and raised four lone adsorbates' cross-sections by 0 to 23%. A smearing of 0.2 eV can itself change a face's reflections. Quantum wave packets, in tight-binding models fitted to DFT, were run on wide unrelaxed films 4 to 10 nm thick, with a lifetime of 15 fs. Their rise over the bulk's resistivity was the following multiple of this model's for the same finite film: 1.07 to 1.4 for rough Cu(111) and Cu(100), 1.4 to 1.6 for rough Rh(111), 1.6 to 2.4 for rough Mo(100), 0.8 to 0.9 for flat Cu(111), 1.2 to 1.3 for flat Rh(111), and 1.6 to 1.9 for flat Mo(100). On flat Cu(100) they gave a rise of 2 to 4%, where this model gives under 0.5%."], "members": [{"member": "Ru(0001)", "r²SCAN": 3.52, "PBEsol": 3.56, "LAK": 3.55}, {"member": "Ru(10-10), ending in Ru that lies 0.78 Å above the next layer", "r²SCAN": 5.47, "PBEsol": 5.46, "LAK": 5.47}, {"member": "Ru(11-20)", "r²SCAN": 5.95, "PBEsol": 5.96, "LAK": 5.9}], "agreement": {"margin": 0.3, "all methods": {"on_each_member's_sign": {"agree": 3, "disagree": 0}, "on_each_pair's_order": {"agree": 3, "disagree": 0}}, "PBEsol against r²SCAN": {"on_each_member's_sign": {"agree": 3, "disagree": 0}, "on_each_pair's_order": {"agree": 3, "disagree": 0}, "mean_difference": 0.0133, "mean_absolute_difference_as_percent_of_the_mean_size": 0.4, "mean_absolute_difference_in_changes_between_members_as_percent_of_their_mean_size": 2.1}, "LAK against r²SCAN": {"on_each_member's_sign": {"agree": 3, "disagree": 0}, "on_each_pair's_order": {"agree": 3, "disagree": 0}, "mean_difference": -0.00667, "mean_absolute_difference_as_percent_of_the_mean_size": 0.5, "mean_absolute_difference_in_changes_between_members_as_percent_of_their_mean_size": 3.3}}}]}